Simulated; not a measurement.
{"formula": "RhGe", "space_group": "Pnma", "property": "relaxed structure and ground state", "method": {"name": "r²SCAN-L", "program": "VASP 6.6.1", "in_general": "The crystal is relaxed with density functional theory in VASP, a plane-wave PAW code, using r²SCAN-L, a meta-GGA functional that takes the density's Laplacian in place of the orbitals' kinetic energy, with spin. DFT starts from a learned potential's guess (PET-MAD or PET-OMat) where that lies near the starting structure, and from the starting structure too where the guess goes far. A few collinear magnetic orders are tried wherever a moment survives, and the relaxation keeps the starting symmetry unless such an order lowers it. All this is at 0 K, for perfectly ordered crystals, without zero-point energy, spin–orbit coupling, a Hubbard U or long-range dispersion forces. VASP gives the energies, forces and stresses, and our own optimiser moves the atoms and the cell, with the stress corrected for the finite cutoff. With moments it converges badly in VASP at these settings. In our tests on 16 small magnets a tenth of its runs failed, and only four crystals had a result after four or more hours on 16 CPUs. Four elements that it doesn't take here converged in it to energies that seem too low by over 0.1 eV per atom, and a compound could do the same.", "caveats": ["In our tests this functional took one or more elements, which it isn't run on, to energies that seem too low by over 0.1 eV per atom. A compound could do the same."]}, "structure": {"cell": {"a": 5.69, "b": 3.351, "c": 6.463}, "sites": [["Rh", "4c", 0.0054, 0.25, 0.204], ["Ge", "4c", 0.1929, 0.25, 0.5658]], "relaxed_in": "r²SCAN-L", "starting_structure": "a measured one from the Crystallography Open Database", "before_relaxation": {"space_group": "Pnma", "cell": {"a": 5.7, "b": 3.25, "c": 6.48}, "sites": [["Rh", "4c", 0.007, 0.25, 0.202], ["Ge", "4c", 0.191, 0.25, 0.564]]}}, "values": {"volume_Å3_per_atom": 15.4, "density_g_per_cm3": 9.46, "formation_energy_eV_per_atom": -0.497, "band_gap_eV": 0.0, "magnetic_order": "none"}, "measured": ["Measured at an unlisted temperature: a = 5.700 Å, b = 3.250 Å and c = 6.480 Å (Wyckoff, Crystal Structures, volume 1, 1963; COD 9008941). The relaxed volume is 2.7% larger. In the measured cell, the relaxed fractional coordinates put every atom within 0.02 Å of its measured place."], "notes_on_the_results": {"notes": ["Relaxed RhGe: space group Pnma, 8 atoms in the primitive cell, 15.40 Å³ per atom, 9.46 g/cm³", "Neighbours: Rh has 6 Ge at 2.49 to 2.57 Å and 4 Rh (2 at 2.91 and 2 at 3.12 Å). Ge has 6 Rh at 2.49 to 2.57 Å and 2 Ge at 2.89 Å.", "Formation energy: −0.497 eV per atom, from fcc Rh (space group Fm-3m) and Ge (space group Fd-3m).", "Magnetism: no moments. No lower state came from starting with parallel spins.", "Band gap (r²SCAN-L): none, so it is a metal. The density of states at the Fermi level, averaged over about 0.1 eV, is 0.49 per eV per atom."]}, "run_times": {"this_calculation": ["VASP, r²SCAN-L single point, 2 runs (8 atoms, light settings): 2.3 min (200 k-points) and 2.7 min (54 k-points, spin-polarised) on 4 vCPUs (AMD EPYC).", "VASP, r²SCAN-L single point, 2 runs (8 atoms): 1.8 min (200 k-points, spin-polarised, light settings) and 3.7 min (360 k-points) on 16 vCPUs (AMD EPYC).", "The learned potential PET-OMat, finite-difference Hessian to precondition DFT's relaxation, 2 runs (8 atoms): 7 to 10 s each on 4 vCPUs (Intel Xeon).", "VASP, r²SCAN-L relaxation, 2 runs (8 atoms, 4 steps): 5.4 min (168 k-points) and 8.9 min (360 k-points) on 16 vCPUs.", "VASP, r²SCAN-L single point with band energies (8 atoms, 360 k-points, bands at 186 k-points): 5.3 min on 16 vCPUs (AMD EPYC).", "Together these used 7.0 vCPU-hours."]}}